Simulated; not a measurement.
{"formula": "Sr6YFe(BO3)6", "space_group": "R-3", "property": "relaxed structure and formation energy", "method": {"name": "r²SCAN+U (U = 2.5 eV on Fe)", "program": "dft", "known_error": "On oxides and halides with a U in our tests, it missed measured formation enthalpies by 0.03 eV per atom and volumes by 1% on average. Its competing phases and elements may have used any of our builds. Put on one zero, their energies agreed within 0.13 meV per atom in nine of ten, but about one magnetic run in fifty ended in another state."}, "notes": ["A learned potential took the relaxation's first steps, and DFT finished it. No distortion of lower symmetry was looked for, except any that an order of spins or orbitals brings, so the crystal may be unstable against one.", "The hull is built from a list of measured and predicted phases of these elements, in the same method. Most of those were relaxed by a learned potential and then loosely by DFT, which in a few left the potential's cell as it was.", "The energies of the metals with a U, and of O₂, F₂ and Cl₂, each have a shift that is fitted to measured formation enthalpies.", "A label such as O1 counts that element's sites, in the structure's order.", "Our list of phases has no other structure of this formula, so none was compared.", "In our tests on oxides, the gap in r²SCAN with a U missed measured ones by 0.5 eV on average, and was about as often too wide as too narrow.", "r²SCAN+U can choose the wrong magnetic order, or give one to a crystal that really has none."], "caution": "Some of these results are doubtful; see the notes after them.", "values": {"formation_energy_eV_per_atom": -3.096, "energy_above_hull_meV_per_atom": 0, "band_gap_eV": 2.71, "gap_is_direct": false, "least_direct_gap_eV": 2.87, "density_g_per_cm3": 4.31, "volume_Å3_per_atom": 12.33, "magnetic_order": "ferromagnetic", "kind_of_order_is_decided_in_this_method": false, "net_moment_μB_per_formula_unit": 5.0, "dimensions_of_bonding": 3, "is_polar": false, "nearest_neighbours_Å": {"B–O": 1.36, "Fe–O": 2.03, "Y–O": 2.27, "Sr–O": 2.53}, "neighbours": {"Sr": "9 O at 2.53 to 2.88 Å", "Y": "6 O at 2.27 Å [YO₆ octahedron]", "Fe": "6 O at 2.03 Å [FeO₆ octahedron, angles 84 to 96°]", "B": "3 O (1 at 1.36 and 2 at 1.39 Å)", "O1": "1 B at 1.36 Å and 4 Sr at 2.57 to 2.88 Å", "O2": "1 B at 1.39 Å, 1 Y at 2.27 Å and 2 Sr at 2.53 and 2.65 Å", "O3": "1 B at 1.39 Å, 1 Fe at 2.03 Å (B–O–Fe 137°) and 3 Sr (1 at 2.65, 1 at 2.71 and 1 at 2.80 Å)"}, "shortest_distances_of_other_pairs_Å": {"Sr–B": 2.91, "Sr–Fe": 3.38, "Sr–Sr": 3.87}, "lowest_mixture_of_other_formulas": [{"formula": "Sr3(BO3)2", "space_group": "R-3c", "share_of_atoms": 0.602, "formation_energy_eV_per_atom": -3.178, "structure_is_from": "the Materials Project"}, {"formula": "SrB2O4", "space_group": "P2_1/c", "share_of_atoms": 0.164, "formation_energy_eV_per_atom": -3.008, "structure_is_by_analogy": true}, {"formula": "YBO3", "space_group": "Cmcm", "share_of_atoms": 0.156, "formation_energy_eV_per_atom": -3.466, "structure_is_from": "the Materials Project"}, {"formula": "Fe2O3", "space_group": "R-3c", "share_of_atoms": 0.078, "formation_energy_eV_per_atom": -1.703, "structure_is_from": "the Materials Project"}], "energy_above_that_mixture_meV_per_atom": -17}, "structure": {"cell": {"a": 12.202, "c": 9.182}, "sites": [["Sr", "18f", 0.043, 0.4714, 0.3062], ["Y", "3a", 0, 0, 0], ["Fe", "3b", 0, 0, 0.5], ["B", "18f", 0.0574, 0.1939, 0.2403], ["O", "18f", 0.0055, 0.263, 0.1904], ["O", "18f", 0.0341, 0.872, 0.1496], ["O", "18f", 0.0461, 0.1596, 0.386]], "relaxed_in": "r²SCAN+U (U = 2.5 eV on Fe)", "before_relaxation": {"source": "a calculated one from the Materials Cloud three-dimensional crystals database, as copied in the data set Massive Atomic Diversity", "space_group": "R-3", "cell": {"a": 12.111, "c": 9.165}, "sites": [["Sr", "18f", 0.0437, 0.4717, 0.306], ["Y", "3a", 0, 0, 0], ["Fe", "3b", 0, 0, 0.5], ["B", "18f", 0.0575, 0.1942, 0.2394], ["O", "18f", 0.005, 0.2639, 0.1889], ["O", "18f", 0.0328, 0.871, 0.1488], ["O", "18f", 0.0471, 0.1607, 0.3862]]}}, "notes_on_the_results": {"notes": ["Another state ties with parallel spins, which are shown by convention.", "Through its 9 O, Sr shares faces with 2 Sr and 1 Fe, edges with 5 Sr and 3 B, and corners with 4 Sr, 2 Y and 3 B. Through its 6 O, Y shares corners with 12 Sr and 6 B. Through its 6 O, Fe shares faces with 6 Sr, and corners with 6 B. Through its 3 O, B shares edges with 3 Sr, and corners with 3 Sr, 1 Y and 1 Fe.", "The formation energy is relative to fcc Sr (ferromagnetic in r²SCAN, unlike the real metal; the moments lower that metal by about 8 meV per Sr atom), hcp Y (ferromagnetic in r²SCAN, unlike the real metal; the moments lower that metal by about 40 meV per Y atom), Fe's fitted energy, α-rhombohedral B and O₂'s fitted energy.", "The SrB₂O₄ in the mixture lies 7 meV per atom below a measured form, which is in space group Pbcn (COD 2004652).", "The magnetic order is undecided, since the lowest states are too close to rank with confidence. The spins lie 7.7 Å or more apart and hardly couple, so they would be paramagnetic at all but the lowest temperatures.", "Occupations of the d shells' natural orbitals, out of 1 for each spin, with U = 2.5 eV on Fe: Fe, majority 1.00 × 3, 0.99 × 2 and minority 0.25 × 2, 0.10 × 2, 0.06.", "The band gap runs from the top of the valence bands at the zone-boundary point k = (0.5, 0, 0.5) in the majority spin to the bottom of the conduction bands at the zone-boundary point k = (0, 1, 0.5) in the other. The least direct gap within one spin lies at a point near k = (0.72, −0.56, 0.17). Here k is in the reciprocal axes of the conventional cell."]}, "run_times": {"relaxation_and_ground_state": ["The learned potential PET-OMat, first guess at the structure, which DFT may not use (32 atoms): 11 s on 4 vCPUs (AMD EPYC).", "r²SCAN+U single point, 8 runs (spin-polarised): from 6 s (32 atoms, 3×3×3 k-mesh, light settings) to 23 s (64 atoms, 50 k-points) on 16 vCPUs (AMD EPYC), summing to 2.0 min.", "r²SCAN+U single point (32 atoms, 3×3×3 k-mesh, spin-polarised): 18 s on 4 vCPUs (AMD EPYC).", "r²SCAN+U relaxation (32 atoms, 3×3×3 k-mesh, spin-polarised, 6 steps): 10 s on 16 vCPUs (AMD EPYC).", "r²SCAN+U single point (32 atoms, 3×3×3 k-mesh, light settings): 13 s on 4 vCPUs (AMD EPYC).", "r²SCAN+U single point with band energies, 3 runs (32 atoms, 100 k-points, spin-polarised): from 14 s (bands at 19 k-points) to 49 s (bands at 70 k-points) on 16 vCPUs, summing to 1.7 min.", "Together these used 65 vCPU-minutes."]}}